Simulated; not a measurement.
{"formula": "RbLiFe2Cl8", "space_group": "C2/m", "property": "refractive index and optical absorption", "method": {"name": "r²SCAN+U+rVV10 by independent particles, moved to HSE06's gap, without excitons, local fields, phonons or spin–orbit coupling", "program": "dft", "known_error": "We have no test on magnets, and in our tests on 54 other crystals with direct gaps over 1.2 eV, it missed the refractive index measured below the gap by 3% on average."}, "notes": ["In a magnet one shift for all transitions is crude, and those within an ion's own shell, which colour many such crystals, are missing.", "The onsets share the error of HSE06's gap. In our tests on 44 magnetic insulators of 3d metals, HSE06 missed the measured gap, mostly an edge of absorption, by 0.7 eV on average, and was usually too wide.", "The remaining notes are on the crystal's structure and ground state.", "In our tests on five chlorides and bromides, the gap in r²SCAN with a U was up to 1.5 eV too narrow.", "r²SCAN+U+rVV10 can choose the wrong magnetic order, or give one to a crystal that really has none."], "structure": {"cell": {"a": 10.13, "b": 7.153, "c": 9.167, "beta": 100.13}, "sites": [["Rb", "2a", 0, 0, 0], ["Li", "2c", 0, 0, 0.5], ["Fe", "4i", 0.3985, 0, 0.709], ["Cl", "4i", 0.2467, 0, 0.5063], ["Cl", "4i", 0.3196, 0, 0.9184], ["Cl", "8j", 0.0291, 0.2503, 0.7075]], "relaxed_in": "r²SCAN+U+rVV10 (U = 2.5 eV on Fe)", "starting_structure": "a calculated one from the Alexandria database"}, "values": {"refractive_index_at_long_wavelengths": 1.75, "electronic_permittivity": 3.07, "refractive_index_at_589_nm": 1.81, "refractive_index_at_589_nm_by_polarisation": {"at 16° from a": 1.8, "along b": 1.81, "at 26° from c": 1.83}, "birefringence_at_long_wavelengths": 0.027, "birefringence_at_589_nm": 0.033, "abbe_number": 15, "onset_of_direct_absorption_at_1_per_μm_eV": 3.62, "onset_above_band_gap_eV": 0.09, "onset_of_direct_absorption_at_10_per_μm_eV": 3.86, "direct_absorption_at_589_nm_per_μm": 0, "efficiency_of_an_ideal_solar_cell_0.5_μm_thick_by_direct_absorption_percent": 0.8}, "ground_state": {"method": "r²SCAN+U+rVV10", "program": "dft", "energy_above_hull_meV_per_atom": 26, "magnetic_order": "antiferromagnetic"}, "notes_on_the_results": {"notes": ["Every transition is moved up by 0.91 eV, which makes the least direct gap 3.59 eV, as in HSE06. The band gap in HSE06 is 3.54 eV, and without phonons nothing is absorbed between the two.", "The transition across r²SCAN+U+rVV10's least direct gap is weak: its Kane energy 2|p|²/m is 0.01 eV, as a mean over polarisations. That is summed over the 2 transitions within about 0.03 eV of the lowest. The first transition at that point whose mean Kane energy is 1 eV or more lies 2.63 eV higher.", "Some polarisation reaches 1 per μm at 3.61 eV, and at 3.71 eV all of them do, a spread of 0.10 eV. The first polarisation lies at 46° from a and the last at 29° from c, 88° apart.", "Up to 11 eV, the mean ε₂, smoothed by 0.1 eV, has peaks of 3.5 at 4.1 eV, 1.6 at 6.1 eV, 2.7 at 7.0 eV and 3.9 at 10.7 eV."]}, "run_times": {"this_property": ["HSE06 single point with band energies (24 atoms, 12 k-points, bands at 4 k-points, spin-polarised): 49 s on 32 vCPUs (Intel Xeon).", "r²SCAN+U+rVV10 single point with independent-particle optics (24 atoms, 64 k-points, 32-point k-mesh for the optics, 237 bands, k·p interpolation between the k-points, spin-polarised): 2.5 min on 16 vCPUs (Intel Xeon).", "r²SCAN+U+rVV10 single point with independent-particle optics (24 atoms, 64 k-points, 1 k-point for the optics, 70 empty bands, spin-polarised): 43 s on 16 vCPUs (AMD EPYC).", "Together these used 78 vCPU-minutes."]}}